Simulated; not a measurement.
{"formula": "HfGeBr6", "space_group": "C2/m", "property": "spin–orbit splittings at the band edges", "method": {"name": "r²SCAN with spin–orbit coupling", "program": "dft", "known_error": "In our tests on 11 semiconductors with no atom heavier than tellurium, r²SCAN's split-off energies were typically 5% under the measured ones (in Carrier and Wei, arXiv:cond-mat/0403409), while its gaps are usually too narrow, and its spin splittings have had only one test against measurement (Sakano et al., arXiv:1205.3005)."}, "notes": ["The bands, and so the gap, were made self-consistent with spin–orbit coupling, with no atom moved.", "The crystal has an inversion, which with time reversal keeps every level twofold, so no band's spins are split.", "Coordinates of k are in the reciprocal axes of the conventional cell.", "The remaining notes are on the crystal's structure and ground state.", "The gap of a halide in r²SCAN+rVV10 is typically 25 to 35% too narrow, by our tests."], "values": {"r²SCAN_gap_without_the_coupling_eV": 2.57, "r²SCAN_gap_with_the_coupling_eV": 2.5, "valence_top_at": "zone-boundary point k = (0, 0, 0.5)", "conduction_bottom_at": "zone-boundary point k = (0.5, 0.5, 0)", "valence_spin_splitting_meV": 0, "valence_spin_splitting_coefficient_α_eV_Å": 0, "conduction_spin_splitting_meV": 0, "conduction_spin_splitting_coefficient_α_eV_Å": 0}, "structure": {"cell": {"a": 6.68, "b": 11.508, "c": 6.654, "beta": 108.04}, "sites": [["Hf", "2a", 0, 0, 0], ["Ge", "2d", 0, 0.5, 0.5], ["Br", "4i", 0.2443, 0, 0.7636], ["Br", "8j", 0.2342, 0.1602, 0.2403]], "relaxed_in": "r²SCAN+rVV10", "starting_structure": "a calculated one from the Alexandria database"}, "ground_state": {"method": "r²SCAN+rVV10", "program": "dft", "energy_above_hull_meV_per_atom": 52, "magnetic_order": "none"}, "notes_on_the_results": {"notes": ["Without the coupling, neither edge is a threefold level that lies clear of the other bands, so no split-off energy is given.", "The remaining notes are on the crystal's structure and ground state.", "The crystal lies 52 meV per atom above another structure of this formula, one from our own calculations in space group R3."]}, "run_times": {"this_property": ["r²SCAN single point, 2 runs (8 atoms): 10 s (36 k-points) and 25 s (180 k-points) on 4 vCPUs (Intel Xeon).", "r²SCAN single point with band energies, 3 runs (8 atoms, 36 k-points): from 10 s (bands at 50 k-points) to 19 s (bands at 99 k-points) on 4 vCPUs (Intel Xeon), summing to 42 s.", "r²SCAN+SOC single point with band energies (8 atoms, 36 k-points, with a search for the band edges over many further k-points): 14 s on 16 vCPUs (Intel Xeon).", "Together these used 8.9 vCPU-minutes."]}}